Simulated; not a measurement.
{"material": "amorphous Sb₅₅S₁₇Te₁₇Se₁₁", "family": "selector and phase-change alloys", "design": {"base": "Sb", "second": "Se", "second_percent": 11, "third": "Te", "third_percent": 17, "fourth": "S", "fourth_percent": 17}, "nominal_atomic_percent": {"S": 17.0, "Sb": 55.0, "Se": 11.0, "Te": 17.0}, "method": "A learned potential (a NEP) cooled 6 melts of about 100 atoms (starting temperature 1200 K) at 0.7 to 2.1 K/ps, under 0.3 GPa, and another, PET-MAD, annealed them. r²SCAN+rVV10 then relaxed each glass's atoms and volume at 0 K. The melts were cooled under a load, which was chosen to bring six trial glasses near their measured densities. So fast a quench leaves more disorder than a real glass has, and the composition may really crystallise or unmix. The cells were relaxed in r²SCAN+rVV10 at one k-point, without spin, first by VASP and then more tightly by our DFT code, which moved a cell's atoms by up to 0.14 Å. The density, the neighbours, the spectrum and HSE06's levels are our DFT code's, of the cells as it left them. The moduli, the formation energy and any dielectric constant are VASP's, of the cells as VASP had left them. A cell counts as relaxed if no force is over 0.15 eV/Å. A learned potential proposes how the ions follow a strain or a field, and directions in which it slides are pinned. That can leave one cell's modulus a fifth too high. The moduli are Voigt's averages, an upper bound. Neighbours are counted within 0.4 Å of the sum of their covalent radii but not across four-membered rings, and their means are over the atoms. The mean bond length averages each kind of bond's median. The formation energy is from the elements' crystals and molecules, whose runs had their own cutoff and k-meshes, with no correction. The electrons' responses are plain r²SCAN's. The spectrum is our DFT code's, of independent electrons on a 2×2×2 mesh, with the empty bands raised by HSE06's shift. Tauc's line is fitted where α is 100,000 to 400,000 per cm. The index is at 1550 nm, from that spectrum alone. The index leaves out the defects' absorption, below the Tauc gap or under 0.25 eV in r²SCAN. From that cut up to the foot of the range of Tauc's fit, or to 0.2 eV above the cut if that is higher, ε₂ is capped by a curve of Tauc's form, (1 − cut/E)², which is scaled to meet the spectrum there, so that ε₂ falls to zero with no step. That shape is a choice. The index's standard error holds the cut and the cap still. A nearly gapless cell's index can be a fifth from the others'. The gap between a cell's HSE06 levels is left out where its gap at Γ in r²SCAN+rVV10 is under 0.25 eV, as such a cell may have a lower state with spin. In plain r²SCAN the mean gap of the cells whose HSE06 gaps are given is 0.47 eV at Γ, but 0.25 eV on the spectrum's mesh, so a gap at Γ can overstate a cell's band gap.", "check_against_measurements": {"summary": "Against measurements on chalcogenide films and glasses, this method's mean error, and its root-mean-square error in a change, were: density 3% low and 4% (32 cases, and 1 with no value); Young's modulus 14% low and 20% (32 cases); index 7% high and 11% (18 cases); dielectric constant κ 4% high and 24% (8 cases, and 2 with no value); Tauc gap 22% low and 29% (27 cases). Over amorphous materials of all sorts, they were 1% high and 2% for 50 bond lengths, and 1% high and 13% for 53 coordination numbers. Between like materials the Tauc gap did no better than predicting no change. There were too few cases to judge dielectric constant κ. No formation energy or thermal conductivity was compared. The check didn't have the cap on the spectrum, or our DFT code's relaxation, spectra and levels, so the errors with those are untested.", "properties": {"density": {"bar": "met", "least_change_taken_as_resolved": "10%"}, "Young's modulus": {"bar": "missed, with an error in a change of 20%, against a bar of 13% and 44% for predicting no change", "least_change_taken_as_resolved": "22%"}, "refractive index": {"bar": "missed, with an error in a change of 11%, against a bar of 3.5% and 22% for predicting no change", "least_change_taken_as_resolved": "13%"}, "mean bond length": {"bar": "missed, with an error in a change of 2.7% among films, against a bar of 2% and 22% for predicting no change", "least_change_taken_as_resolved": "4%"}, "mean coordination number": {"bar": "missed, with an error in a change of 13% (15% among films), against a bar of 10% and 69% for predicting no change", "least_change_taken_as_resolved": "17%"}}, "failed": {"Tauc gap, between like materials": "an error in a change of 29%, against a bar of 9% and 24% for predicting no change"}}, "caution": "Some of these results are doubtful; see the notes after them.", "density_g_per_cm3": {"mean": 5.479, "standard_error": 0.023, "cells": 5}, "youngs_modulus_gpa": null, "refractive_index": {"mean": 4.595, "standard_error": 0.087, "cells": 5}, "tauc_gap_ev": {"mean": 0.658, "standard_error": 0.033, "cells": 5}, "mean_coordination": {"mean": 2.733, "standard_error": 0.027, "cells": 5}, "mean_bond_length_angstrom": {"mean": 2.752, "standard_error": 0.002, "cells": 5}, "formation_energy_ev_per_atom": {"mean": -0.055, "standard_error": 0.003, "cells": 5}, "reuss_lower_bound_on_youngs_modulus_gpa": null, "neighbours": {"S": {"Sb": {"number": 2.118, "median_distance_angstrom": 2.503}}, "Sb": {"S": {"number": 0.657, "median_distance_angstrom": 2.503}, "Sb": {"number": 1.423, "median_distance_angstrom": 2.913}, "Se": {"number": 0.438, "median_distance_angstrom": 2.655}, "Te": {"number": 0.682, "median_distance_angstrom": 2.884}}, "Se": {"Sb": {"number": 2.182, "median_distance_angstrom": 2.655}}, "Te": {"Sb": {"number": 2.2, "median_distance_angstrom": 2.884}}}, "spectrum": {"note": "Near and below the gap it includes the defect states that so fast a quench leaves. There one cell's transition can dominate, and so coarse a mesh can exaggerate it.", "photon_energy_ev": [0.2, 0.7, 1.2, 1.7, 2.2, 2.7, 3.2, 3.7], "epsilon_2": [0.0, 3.774, 7.751, 14.202, 17.502, 18.84, 17.758, 15.74]}, "each_cells_hse06_gap_between_levels_at_gamma_ev": [0.636, 0.894, null, 0.617, 0.525], "hse06_shift_of_the_spectrum_ev": 0.252, "each_cells_refractive_index": [4.914, 4.539, 4.516, 4.418, 4.577], "notes_on_the_results": {"why_null": "Values of youngs_modulus_gpa and reuss_lower_bound_on_youngs_modulus_gpa that aren't known to be sound are left out.", "remarks": ["2 of the 6 melts showed Bragg peaks at first, and ended amorphous only when cooled again, faster.", "1 of the 6 melts ended with crystallites or stacked layers, and is left out.", "Cell 1 gave no response to a field. As VASP had left it, its gap in r²SCAN is under 0.25 eV, which is too narrow for a finite field.", "Cell 3 gave no response to a field. As VASP had left it, its gap in r²SCAN is under 0.25 eV, which is too narrow for a finite field.", "HSE06's highest filled and lowest empty levels at Γ may be a defect's.", "HSE06's shift is how much further apart it puts the six levels on each side of the gap, on average, than r²SCAN does.", "Tauc's line is fitted to the cells' mean r²SCAN spectrum of independent electrons, raised by HSE06's shift, where α is 100,000 to 400,000 cm⁻¹.", "The cells that have a spectrum have a mean density of 5.479 g/cm³.", "These cells' mean spectrum absorbs at the index's wavelength (α is about 40,000 cm⁻¹, before any cap), so that figure is the real part.", "The index depends on the place and the shape of its cut. With a linear ramp from 0.2 eV below the cut to 0.2 eV above it, in place of the cap, it would be 4.644."]}, "run_times": ["melt and quench on a learned NEP in LAMMPS, and an anneal on PET-MAD-S 1.6, 6 runs (99 to 101 atoms): 1,184 to 1,487 s each on 4 vCPUs (AMD EPYC).", "r²SCAN+rVV10 relaxation in our DFT code, 5 runs (99 to 101 atoms): 96 to 165 s each on 8 vCPUs (AMD EPYC, Intel Xeon).", "r²SCAN optical spectrum and HSE06 levels in our DFT code, 5 runs (99 to 101 atoms): 116 to 230 s each on 16 vCPUs (AMD EPYC, Intel Xeon)."]}